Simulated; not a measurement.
{"material": "HfW₂ on 4H-SiC(0001)", "family": "contacts to silicon carbide", "design": {"semiconductor": "4H-SiC", "face": "(0001)", "contact": "HfW2"}, "name": "HfW₂ on 4H-SiC(0001)", "semiconductor": "4H-SiC", "semiconductor_face": "(0001)", "contact": "HfW2", "contact_structure": "relaxed from COD 1538989", "contact_space_group": "Fd-3m", "spin": "none, so any magnetic order is left out", "terminating_element": null, "segregated_element": null, "method": "Periodic cells of alternating semiconductor and contact, each with two interfaces and its own orientation of the contact, which takes the strain. The learned potential PET-MAD chose each cell's endings and arrangement. Our DFT code then relaxed all but the semiconductor's middle in r²SCAN (PAW, 480 eV). A barrier joins r²SCAN's Fermi level to the bulk's HSE06 band edges through the electrostatic potential in that middle, with spin–orbit coupling in the valence edge. It is the named face's, and the interface energy is the mean of that face's and the opposite one's. The interface energy is against the bulk semiconductor and the strained contact, whose strain energy is the learned potential's, at the chemical potentials given, which are in the middle of any range that is left free, and against the pure element for any added atoms. That with no reservoir has each cell at the potentials that favour it least, of those that the two crystals allow. A relaxation has settled once its forces are under 0.12 eV/Å and the next step promises under 0.03 eV, or once they are under 0.35 eV/Å and two steps have gained under 0.03 eV.", "check_against_measurements": {"summary": "This method failed its comparison with measurements on such contacts. Against 8 published barriers of cleanly laid or reacted contacts on bare 6H-SiC, it was 0.39 eV off (root mean square), and 0.18 eV too high on average. Seven more, on oxygen-covered 3C-SiC, were 0.71 eV too low. Over all 15, the difference between two contacts was 0.51 eV off, which is worse than the 0.41 eV of predicting none, and had the right sign in only 12 of 23 pairs that differ by 0.2 eV or more. Most compounds, and interface energies, are unchecked. The calculated gaps are 0.11 to 0.14 eV under the measured ones in Hara's thesis (Kyoto University). So these values are this method's, and aren't known to be a real contact's.", "properties": {}}, "notes": ["with one cell, the barrier is that of the arrangement found, and another search could give a different one", "on this polar face the barrier is rough, as the potential's slope in the semiconductor's middle is followed in a straight line to the face", "every interface is clean and at 0 K; the search lets the outer 3 to 4 Å of each crystal mix, which for a reactive metal can take up most or all of the contact, as that may be only 11 Å thick", "the search is short and can miss the lowest arrangement, and the barriers have no image lowering or band bending", "the k-mesh is shifted to leave out the zone's centre, so states at a band's very edge aren't sampled; a negative barrier means that the Fermi level lies in the band, and its size is rough", "VASP supplied the band edges' small steps from the k-mesh to the true extrema, and the spin–orbit shift", "the search could add or remove outer atoms, so the element that meets the contact needn't be the one that usually ends this face"], "electron_barrier_eV": 1.12, "hole_barrier_eV": 2.02, "hse06_band_gap_eV": 3.14, "interface_energy_J_per_m2": 0.63, "interface_energy_with_no_reservoir_J_per_m2": 0.94, "values_are": "means over the cells", "cells_without_a_result": 0, "barrier_standard_error_eV": 0.27, "barrier_standard_error_is": "from the 0.27 eV by which such a contact's cells usually scatter", "chemical_potentials_against_the_elements_eV": {"Si": -0.36, "C": -0.36, "Hf": -0.25, "W": -0.12}, "cells": [{"contact_face": "(111)", "contact_strains_percent": [-0.7, -0.7], "area_angstrom2": 24.6, "formula": "C24Hf7Si26W12", "electron_barrier_eV": 1.12, "hole_barrier_eV": 2.02, "interface_energy_J_per_m2": 0.63, "rough_electron_barrier_at_the_opposite_face_eV": 1.53, "k_mesh": [6, 6, 1], "largest_force_eV_per_angstrom": 0.063, "relaxation_settled": true, "thickest_mixed_layer_angstrom": 0.0, "contact_atoms": 19, "contact_atoms_over_3.6_angstrom_from_the_semiconductors": 12, "structure_from_the_learned_potential": {"lattice_angstrom": [[0.0, 5.327, 0.0], [-4.614, -2.664, 0.0], [-1.538, 0.886, 35.301]], "species": ["W", "W", "W", "Hf", "Si", "Si", "C", "C", "C", "Si", "Si", "Si", "C", "C", "C", "Si", "Si", "Si", "C", "C", "C", "Si", "Si", "Si", "C", "C", "C", "Si", "Si", "Si", "C", "C", "C", "Si", "Si", "Si", "C", "C", "C", "Si", "Si", "Si", "C", "C", "C", "Si", "Si", "Si", "C", "C", "C", "Si", "Si", "Si", "Hf", "W", "Hf", "W", "W", "W", "Hf", "W", "Hf", "W", "W", "W", "Hf", "W", "Hf"], "cartesian_positions_angstrom": [[-2.313, 0.454, -11.725], [-2.312, 3.096, -11.726], [-4.601, 1.777, -11.723], [-4.615, -0.889, -10.179], [-1.542, -0.889, -9.72], [-3.075, 1.777, -9.718], [-4.614, -0.889, -7.902], [-3.077, 1.774, -7.843], [-1.539, 4.438, -7.841], [-4.615, 0.854, -7.246], [-3.105, -1.761, -7.246], [-1.51, 0.903, -7.246], [-1.537, 0.887, -5.352], [-3.076, -1.776, -5.352], [-4.613, 0.886, -5.352], [-4.614, -0.889, -4.722], [-1.538, 4.438, -4.724], [-3.076, 1.774, -4.724], [-4.614, -0.888, -2.836], [-1.538, 4.44, -2.836], [-3.076, 1.776, -2.836], [-3.076, 0.0, -2.205], [0.0, 0.0, -2.205], [-1.538, 2.664, -2.205], [-3.076, 0.0, -0.312], [0.0, 0.0, -0.312], [-1.538, 2.664, -0.312], [-4.614, -0.888, 0.312], [-1.538, 4.44, 0.312], [-3.076, 1.776, 0.312], [-4.614, -0.888, 2.199], [-1.538, 4.44, 2.199], [-3.076, 1.776, 2.199], [-1.538, 0.888, 2.83], [-3.076, -1.776, 2.83], [-4.614, 0.888, 2.83], [-1.538, 0.888, 4.732], [-3.076, -1.772, 4.732], [-4.611, 0.889, 4.732], [-4.618, -0.887, 5.346], [-1.534, 4.437, 5.346], [-3.073, 1.782, 5.346], [-1.531, 4.435, 7.247], [-0.006, 1.775, 7.248], [-3.074, 1.785, 7.247], [-3.075, 0.002, 7.833], [-4.613, 2.666, 7.866], [-1.538, 2.665, 7.895], [-3.077, 0.001, 9.708], [-4.615, 2.665, 9.777], [-1.54, 2.665, 9.827], [-3.116, 1.724, 10.388], [-4.548, -0.896, 10.389], [-1.566, -0.824, 10.389], [-1.535, 2.665, 12.319], [-4.612, 2.665, 12.341], [-3.073, 0.001, 13.042], [-3.083, 2.667, 14.741], [-0.76, 1.318, 14.74], [-0.754, 4.005, 14.741], [-3.072, -0.001, 16.382], [-1.535, 2.662, 16.96], [-4.61, 2.662, 17.481], [-4.611, -0.002, 19.149], [-2.303, 1.331, 19.15], [-2.303, 3.992, 19.151], [-4.611, 2.662, 20.8], [-3.074, -0.002, 21.331], [-1.535, 2.659, 21.882]]}, "structure_relaxed_in_r2scan": {"lattice_angstrom": [[0.0, 5.327, 0.0], [-4.614, -2.664, 0.0], [-1.53, 0.89, 35.274]], "species": ["W", "W", "W", "Hf", "Si", "Si", "C", "C", "C", "Si", "Si", "Si", "C", "C", "C", "Si", "Si", "Si", "C", "C", "C", "Si", "Si", "Si", "C", "C", "C", "Si", "Si", "Si", "C", "C", "C", "Si", "Si", "Si", "C", "C", "C", "Si", "Si", "Si", "C", "C", "C", "Si", "Si", "Si", "C", "C", "C", "Si", "Si", "Si", "Hf", "W", "Hf", "W", "W", "W", "Hf", "W", "Hf", "W", "W", "W", "Hf", "W", "Hf"], "cartesian_positions_angstrom": [[-2.314, 0.45, -11.702], [-2.31, 3.1, -11.716], [-4.605, 1.78, -11.704], [-4.61, -0.88, -10.211], [-1.542, -0.897, -9.704], [-3.071, 1.787, -9.703], [-4.614, -0.887, -7.906], [-3.077, 1.776, -7.843], [-1.539, 4.439, -7.844], [-4.614, 0.858, -7.248], [-3.102, -1.76, -7.247], [-1.512, 0.904, -7.25], [-1.537, 0.888, -5.349], [-3.077, -1.775, -5.348], [-4.613, 0.887, -5.348], [-4.614, -0.888, -4.725], [-1.538, 4.439, -4.728], [-3.076, 1.776, -4.728], [-4.614, -0.888, -2.836], [-1.538, 4.44, -2.836], [-3.076, 1.776, -2.836], [-3.076, 0.0, -2.205], [0.0, 0.0, -2.205], [-1.538, 2.664, -2.205], [-3.076, 0.0, -0.312], [0.0, 0.0, -0.312], [-1.538, 2.664, -0.312], [-4.614, -0.888, 0.312], [-1.538, 4.44, 0.312], [-3.076, 1.776, 0.312], [-4.614, -0.888, 2.199], [-1.538, 4.44, 2.199], [-3.076, 1.776, 2.199], [-1.538, 0.888, 2.83], [-3.076, -1.776, 2.83], [-4.614, 0.888, 2.83], [-1.539, 0.886, 4.726], [-3.077, -1.774, 4.726], [-4.611, 0.888, 4.726], [-4.619, -0.888, 5.348], [-1.535, 4.434, 5.348], [-3.072, 1.78, 5.348], [-1.534, 4.431, 7.239], [-0.009, 1.776, 7.239], [-3.07, 1.782, 7.239], [-3.076, -0.001, 7.838], [-4.613, 2.663, 7.855], [-1.538, 2.664, 7.908], [-3.076, -0.001, 9.696], [-4.614, 2.663, 9.747], [-1.538, 2.663, 9.835], [-3.129, 1.718, 10.412], [-4.537, -0.906, 10.412], [-1.562, -0.814, 10.413], [-1.539, 2.662, 12.339], [-4.613, 2.664, 12.409], [-3.074, 0.001, 13.167], [-3.083, 2.664, 14.768], [-0.762, 1.324, 14.767], [-0.76, 4.005, 14.765], [-3.073, -0.0, 16.4], [-1.535, 2.664, 16.972], [-4.61, 2.665, 17.512], [-4.609, 0.002, 19.161], [-2.302, 1.335, 19.162], [-2.301, 3.997, 19.162], [-4.609, 2.664, 20.835], [-3.069, 0.004, 21.364], [-1.53, 2.669, 21.919]]}}], "notes_on_the_results": {"notes": ["the search could add or remove atoms at the chemical potentials given, as if from a reservoir, and the interface energy includes what that gained; had the two crystals been their only source, with pure elements left over, the same cells would give 0.94 J/m², or less if those elements reacted in turn"]}, "run_times": ["structure search with the learned potential PET-MAD (69 atoms): 395 s on 16 vCPUs (Intel Xeon).", "r²SCAN relaxation in our DFT code (69 atoms): 100 s on 16 vCPUs (AMD EPYC).", "r²SCAN single point in our DFT code (69 atoms): 113 s on 16 vCPUs (AMD EPYC)."]}